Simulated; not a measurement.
{"formula": "Zn2ScSbO6", "space_group": "R3", "property": "band gap under pressure", "method": {"name": "r²SCAN, from cells of slightly less and more volume with the shape and atoms relaxed, at 0 K", "program": "dft", "known_error": "In our tests of r²SCAN on nine mostly stiff crystals without moments, the gap's dE/d ln V was on average 1.0 eV from the measured one and its dE/dP 7 meV per GPa, though a soft crystal's error per GPa can be many times that."}, "notes": ["The slopes leave out spin–orbit coupling, which can change them.", "The remaining notes are on the crystal's structure and ground state.", "The gap in r²SCAN is typically 20 to 30% too narrow, by our tests."], "structure": {"cell": {"a": 5.23, "c": 14.038}, "sites": [["Zn", "3a", 0, 0, 0], ["Zn", "3a", 0, 0, 0.4947], ["Sc", "3a", 0, 0, 0.2173], ["Sb", "3a", 0, 0, 0.7124], ["O", "9b", 0.0327, 0.3396, 0.7845], ["O", "9b", 0.0414, 0.6777, 0.2891]], "relaxed_in": "r²SCAN", "starting_structure": "a calculated one, made by putting other elements into a structure from the Materials Project or the Crystallography Open Database and relaxing it with the learned potential PET-OMat"}, "values": {"gap_slope_with_pressure_meV_per_GPa": 34.6, "gap_slope_with_log_volume_eV": -6.48, "least_direct_gap_slope_with_log_volume_eV": -6.46, "hydrostatic_bulk_modulus_GPa": 187}, "ground_state": {"method": "r²SCAN", "program": "dft", "energy_above_hull_meV_per_atom": 8, "band_gap_eV": 3.35, "band_gap_with_spin_orbit_eV": 3.34, "magnetic_order": "none"}, "notes_on_the_results": {"notes": ["With 2% less and more volume (steps of 0.02 in ln V), and the shape and atoms relaxed, the pressure changes by +3.92 and −3.57 GPa, which is a bulk modulus of 187 GPa. Each 1% of volume changes a by 0.28% and c by 0.44%.", "The r²SCAN gap changes by +130 meV when squeezed and by −129 meV when stretched, so dE/d ln V is −6.48 eV and dE/dP is 34.6 meV per GPa.", "The gap stays direct, so the least direct gap has nearly the same slope."]}, "run_times": {"this_property": ["r²SCAN relaxation in a fixed cell, 5 runs (10 atoms, 7×7×7 k-mesh): from 9 s (2 steps) to 20 s (6 steps) on 16 vCPUs (AMD EPYC), summing to 76 s.", "r²SCAN single point with band energies, 3 runs (10 atoms, 98 k-points): from 12 s (bands at 51 k-points) to 13 s (bands at 52 k-points) on 4 vCPUs (AMD EPYC), summing to 37 s.", "Together these used 23 vCPU-minutes."]}}